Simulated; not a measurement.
{"formula": "Fr2SnPoS2", "space_group": "C2/m", "property": "electric field gradients and quadrupole couplings", "method": {"name": "r²SCAN+rVV10", "program": "dft", "known_error": "In our tests on 74 crystals, 83 quadrupole couplings of various elements lay typically 10% from the measured ones, and within 25% four times in five, though small ones can be far off."}, "notes": ["The gradients are for atoms at rest. Vzz is the tensor's principal value of largest size. A coupling is the size of eQVzz/h, for the isotope's tabulated quadrupole moment Q (Stone, IAEA, INDC(NDS)-0833, 2021). A site's number counts its element's sites in the structure's order.", "Spin–orbit coupling is left out, which can move the gradients at and beside Sn and Po. In our tests it moved some heavy elements' by next to nothing, and Bi's in Bi₂Se₃ by over half.", "We haven't compared a gradient at Fr1, Fr2 and Po with measurement, so the known error doesn't cover it.", "The remaining notes are on the crystal's structure and ground state.", "Nearly all the compounds of Fr and Po from which the hull is built are copies of like elements' compounds, so a missing competing phase is likelier than usual.", "Without spin–orbit coupling, the gap in r²SCAN+rVV10 of a compound of Pb, Bi or Po can be far wider than the real one, as it is in PbTe and Bi₂Te₃.", "With spin–orbit coupling a gap in r²SCAN+rVV10 is usually too narrow, so it needn't be nearer the real one than the gap without."], "caution": "Some of these results are doubtful; see the notes after them.", "structure": {"cell": {"a": 14.476, "b": 7.683, "c": 10.693, "beta": 124.21}, "sites": [["Fr", "4i", 0.0715, 0, 0.3545], ["Fr", "4i", 0.26, 0, 0.1308], ["Sn", "4i", 0.3858, 0, 0.8136], ["Po", "4i", 0.41, 0, 0.573], ["S", "4g", 0, 0.2645, 0], ["S", "4i", 0.2064, 0, 0.7658]], "relaxed_in": "r²SCAN+rVV10", "starting_structure": "a guess, made by putting other elements into another crystal's structure, with its cell estimated from like compounds, by learned potentials and a fit to DFT's volumes"}, "values": {"sites": {"Fr1": {"Vzz_1e21_V_per_m2": 14.1, "asymmetry": 0.58}, "Fr2": {"Vzz_1e21_V_per_m2": -8.6, "asymmetry": 0.75}, "Sn": {"Vzz_1e21_V_per_m2": -14.7, "asymmetry": 0.83}, "Po": {"Vzz_1e21_V_per_m2": 160, "asymmetry": 0.04}, "S1": {"Vzz_1e21_V_per_m2": -12.4, "asymmetry": 0.49, "Vzz_axis": "at 89° to its shortest bond (to Sn)", "isotope": "33S", "quadrupole_coupling_size_MHz": 20.9, "highest_NQR_line_MHz": 10.9}, "S2": {"Vzz_1e21_V_per_m2": 15.0, "asymmetry": 0.18, "Vzz_axis": "towards a neighbouring Sn", "isotope": "33S", "quadrupole_coupling_size_MHz": 25.1, "highest_NQR_line_MHz": 12.6}}}, "ground_state": {"method": "r²SCAN+rVV10", "program": "dft", "energy_above_hull_meV_per_atom": 11, "magnetic_order": "none"}, "notes_on_the_results": {"notes": ["By Löwdin's projections, S1's p orbital along the axis of Vzz holds 1.85 electrons, and the two across it 1.48 each on average; S2's p orbital along the axis of Vzz holds 1.36 electrons, and the two across it 1.81 each on average. These counts move charge from anions to cations, so they compare only between sites with like neighbours, and to about 0.03 electron. In our tests such counts followed large changes of a gradient, but not always those of about 10%.", "Where the asymmetry is near 1, Vzz's sign and axis say little."]}, "run_times": {"this_property": ["r²SCAN+rVV10 single point with electric field gradients (12 atoms, 96 k-points): 26 s on 16 vCPUs (Intel Xeon).", "r²SCAN+rVV10 single point (12 atoms, 96 k-points): 30 s on 16 vCPUs (Intel Xeon).", "Together these used 15 vCPU-minutes."]}}